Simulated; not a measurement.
{"formula": "CaCuGe2O6", "space_group": "C2/c", "property": "a calculation that gave no result", "of": {"calculation": "magnetocrystalline anisotropy", "settings": {"functional": "r2SCAN", "self-consistent": false}}, "method": {"name": "magnetocrystalline anisotropy, for the crystal as relaxed in r²SCAN+U (U = 3 eV on Cu)", "program": "dft"}, "notes": ["The remaining notes are on the crystal's structure and ground state.", "A crystal with this formula and space group has been made, but this one began from another, predicted structure, and needn't have the same arrangement of atoms.", "In our tests on ten oxides and oxychlorides of divalent Cu, the gap in r²SCAN with a U missed measured ones by 0.4 eV on average, and was from 1.0 too narrow to 0.4 too wide.", "r²SCAN+U can choose the wrong magnetic order, or give one to a crystal that really has none."], "caution": "The crystal's structure or ground state is in some doubt; see the notes after the results.", "structure": {"cell": {"a": 10.326, "b": 9.602, "c": 5.665, "beta": 110.34}, "sites": [["Ca", "4e", 0, 0.1042, 0.25], ["Cu", "4e", 0, 0.757, 0.25], ["Ge", "8f", 0.1961, 0.415, 0.2028], ["O", "8f", 0.1157, 0.258, 0.0881], ["O", "8f", 0.1242, 0.0911, 0.6726], ["O", "8f", 0.1397, 0.4615, 0.4554]], "relaxed_in": "r²SCAN+U (U = 3 eV on Cu)", "starting_structure": "a calculated one from the Alexandria database"}, "ground_state": {"method": "r²SCAN+U", "program": "dft", "energy_above_hull_meV_per_atom": 58, "magnetic_order": "ferromagnetic", "kind_of_order_is_decided_in_this_method": false}, "notes_on_the_results": {"notes": ["The anisotropy is not settled, since second variation couldn't be solved, and self-consistent runs alone aren't made for an order of so low a symmetry. The finest k-mesh has 36 points, with a smearing of 0.05 eV.", "The remaining notes are on the crystal's structure and ground state.", "Another structure of this formula, a measured one (COD 2100248) in space group P2_1/c, lies 32 meV per atom below the crystal.", "The magnetic order is undecided, since the lowest states are too close to rank with confidence.", "The gap depends on the order: in r²SCAN+U and on the same k-points, another state, with opposed spins and no net moment, has a gap that is 0.15 eV wider."]}, "run_times": {"this_calculation": ["r²SCAN single point with force-theorem magnetic anisotropy, stopped by an error (20 atoms, 36 k-points, spin-polarised): 29 s on 16 vCPUs (AMD EPYC).", "r²SCAN single point (20 atoms, 36 k-points, spin-polarised): 75 s on 4 vCPUs (Intel Xeon).", "pymatgen, Ewald sums of magnetic dipoles: 1 s on 4 vCPUs (AMD EPYC).", "Together these used 13 vCPU-minutes."]}}